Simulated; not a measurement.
{"formula": "NbFeSn2", "space_group": "I4mm", "property": "orbital make-up of the electronic states", "method": {"name": "r²SCAN, with Löwdin's projections of the states", "program": "our DFT code", "known_error": "In our tests on 61 crystals, our DFT code and VASP agreed within 0.05 eV on a centre and 1 point on a share nine times in ten, but another choice of orbitals often changes a share by 10 to 60% of itself, and typically moves a centre by 0.1 eV, or by 0.3 for an early metal's d and 0.7 for a metal's p."}, "notes": ["Our DFT code projects the states on free atoms' orbitals, made orthogonal by Löwdin's method, and our own script averages over energy, so counts and shares are approximate.", "A shell's centre is the mean energy of the middle 80% of its filled states, over all its element's atoms, and its marks are the means around their 10% and 90% points. Its count includes its share of the bonds, so a formally empty shell has one too.", "Energies are from the Fermi level, and states are counted down to −12 eV, or −17 for Nb 4d, Sn 5s and Sn 5p. A shell may have gaps between its marks, so its centre is a mean and needn't be a level. Weight in a distant band can pull a mark far out, and the centre too.", "Densities of states are of both spins, and are converged to about 5%, except beside narrow peaks and in dips. Those at the Fermi level are averaged over about 0.1 eV, so beside a steep edge they take in its tail.", "The rest of the states lies in shells that aren't named, such as most elements' outer s, or in no orbital, as between the atoms. Most metals' empty p shells aren't projected on, so their neighbours' counts and shares take in part of that weight.", "These states are calculated without spin–orbit coupling, which would split Sn 5p.", "The remaining notes are on the crystal's structure and ground state.", "r²SCAN puts the magnetic metals Cr, Fe and Co too low in energy beside many of their compounds, so one that has been made can seem unstable, most of all where that element is among its competing phases.", "A non-collinear magnetic order, of which none was calculated, may be lower.", "r²SCAN can give a metal moments that are too large, or that the real one lacks, and can choose the wrong order."], "caution": "The crystal's structure or ground state is in some doubt; see the notes after the results.", "values": {"filled_shells": {"Nb 4d": {"electrons_per_atom": 4.4, "centre_eV": -2.39, "lower_mark_eV": -5.2, "upper_mark_eV": -0.6}, "Fe 3d": {"electrons_per_atom": 6.8, "centre_eV": -2.49, "lower_mark_eV": -4.1, "upper_mark_eV": -0.9}, "Sn 5s": {"electrons_per_atom": 1.4, "centre_eV": -8.02, "lower_mark_eV": -10.6, "upper_mark_eV": -3.1}, "Sn 5p": {"electrons_per_atom": 2.7, "centre_eV": -3.74, "lower_mark_eV": -8.1, "upper_mark_eV": -1.2}}, "states_at_the_fermi_level_per_eV_per_atom": 0.55, "mean_states_per_eV_per_atom_in_ranges_from_the_fermi_level": {"−1.5 to 0 eV": 0.66, "−0.3 to 0 eV": 0.34, "0 to 0.3 eV": 0.66, "0 to 1.5 eV": 0.73}, "shares_at_the_fermi_level_percent": {"Nb 4d": 50, "Fe 3d": 20, "Sn 5p": 17, "Sn 5s": 8, "the rest": 6}, "states_at_the_fermi_level_per_eV_per_atom_of_its_element": {"Nb 4d": 1.1, "Fe 3d": 0.43, "Sn 5s": 0.087, "Sn 5p": 0.18}}, "structure": {"cell": {"a": 3.156, "c": 15.864}, "sites": [["Nb", "2a", 0, 0, 0], ["Fe", "2a", 0, 0, 0.4074], ["Sn", "2a", 0, 0, 0.6248], ["Sn", "2a", 0, 0, 0.808]], "relaxed_in": "r²SCAN", "starting_structure": "a calculated one from the Alexandria database"}, "ground_state": {"method": "r²SCAN", "program": "our DFT code", "energy_above_hull_meV_per_atom": 126, "magnetic_order": "antiferromagnetic"}, "notes_on_the_results": {"notes": ["Within 1.5 eV of the Fermi level the density of states, per eV and atom and averaged over about 0.1 eV, is highest (1.19) at +1.25 eV. Within 1.5 eV of the Fermi level it is lowest (0.27) at −0.15 eV.", "The remaining notes are on the crystal's structure and ground state.", "In its magnetic order, a distortion strains the crystal by up to 1.2%, which is averaged out in the structure that is given."]}, "run_times": {"this_property": ["Our DFT code, r²SCAN single point with density of states (8 atoms, 726 k-points, 4,851-point k-mesh for the density of states, spin-polarised): 3.7 min on 16 vCPUs (Intel Xeon)."]}}